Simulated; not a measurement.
{"formula": "SiSe", "space_group": "Imma", "property": "dielectric response", "method": {"name": "r²SCAN perturbation theory for the field, and r²SCAN+rVV10 finite displacements for the vibrations, at 0 K", "program": "dft", "known_error": "In our tests against measurements, in r²SCAN, electronic permittivities were typically 5% off (81 crystals)."}, "caution": "Some of these results are doubtful; see the notes after them.", "structure": {"cell": {"a": 3.503, "b": 3.964, "c": 15.145}, "sites": [["Si", "4e", 0, 0.25, 0.0426], ["Se", "4e", 0, 0.25, 0.3592]], "relaxed_in": "r²SCAN+rVV10", "starting_structure": "a calculated one from the Alexandria database"}, "values": {"static_permittivity": null, "electronic_permittivity": null, "ionic_permittivity": null, "refractive_index": null, "principal_refractive_indices": null, "birefringence": null, "reflectance_below_the_gap": null, "electronic_polarisability_Å3_per_formula_unit": null, "static_permittivity_tensor": null, "electronic_permittivity_tensor": null, "born_charges_e": null, "infrared_active_frequencies_cm-1": null, "permittivity_that_each_adds": null, "other_optical_frequencies_cm-1": null, "highest_polar_longitudinal_frequency_cm-1": null}, "ground_state": {"method": "r²SCAN+rVV10", "program": "dft", "energy_above_hull_meV_per_atom": 66, "magnetic_order": "none"}, "notes_on_the_results": {"notes": ["The numbers that follow are only as calculated, and are too unsure to count as results. In r²SCAN+rVV10 the least direct gap is only 0.21 eV, under our limit of 0.3 eV, below which the response to a field may not be converged.", "Electronic permittivity ε∞, with the ions held: 7.47 along a, 10.01 along b and 4.78 along c, with a mean of 7.42. Well below the gap and above the vibrations, the mean gives a refractive index of 2.724, and the birefringence is 0.978. Light that passes straight through the layers has indices of 2.733 and 3.164, which differ by 0.431. The least direct gap is only 0.21 eV in r²SCAN+rVV10, whose gaps are usually too narrow, so the electronic permittivity and the figures that grow with it may be too large. In our tests r²SCAN's ε∞ was 7% above measurement in GaAs, but 29% in Cu₂O, whose band edge has d states.", "Born charges in e, as means over directions: Si +0.99 (principal values +0.17, +0.50 and +2.29), Se −0.99 (principal values −2.29, −0.50 and −0.17).", "The static permittivity is too unsure to count as a result. A vibration at Γ is imaginary, at 60i cm⁻¹, so in r²SCAN+rVV10 the crystal would distort, unless zero-point motion or heat holds it. The ions' response holds only at a minimum. Moving the atoms along the vibration at 60i cm⁻¹ would lower the space group to Ima2. From the electrons and the real vibrations alone, the static permittivity would be 9.24 along a, 10.0 along b and 4.84 along c, with a mean of 8.03. That leaves out a polar vibration that came out imaginary or at zero, so a real crystal's value may be far higher for a field along that vibration's dipole.", "Optical vibrations at Γ, without the longitudinal shift, in cm⁻¹: 60i*, 55, 124, 167, 366*, 368, 422*, 519, 526. Those marked * are infrared-active. The lowest optical vibration's kinetic energy is 74% Si and 26% Se, and the highest one's 92% Si. With the field that a long polar wave brings, the polar vibrations reach 424 cm⁻¹ at most, so the highest frequency is still the 526 of one that isn't polar.", "The remaining notes are on the crystal's structure and ground state.", "In r²SCAN+rVV10, a gap as narrow as this crystal's is often half the real one, or less."]}, "run_times": {"this_property": ["r²SCAN+rVV10 finite-difference Γ-point phonons with their ground state (4 atoms, 384 k-points): 19 s on 16 vCPUs (AMD EPYC).", "r²SCAN DFPT permittivity and Born charges with their ground state (4 atoms, 384 k-points, further k-points of its own for the field's response): 50 s on 16 vCPUs (AMD EPYC).", "Together these used 18 vCPU-minutes."]}}